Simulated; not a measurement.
{"formula": "MgNb4O10", "space_group": "P1", "property": "quasiparticle band gap", "method": {"name": "G₀W₀ from r²SCAN, without phonons or spin–orbit coupling, but for the values that name the coupling", "program": "dft", "known_error": "In our tests on 47 oxides of early transition metals, G₀W₀ from r²SCAN was nearly always too wide: by 0.3 eV on average against ten band gaps, and by 1.2 against 37 edges of absorption. With Ti, V or Cr that is probably partly because our basis is incomplete."}, "notes": ["For the gap with spin–orbit coupling, each band edge is moved as the coupling moves it in r²SCAN.", "The DFT code gives the quasiparticle levels, and our own scripts extrapolate them in plane waves and k-points and interpolate them onto a denser mesh of k-points.", "Coordinates of k are in the reciprocal axes of the conventional cell."], "caution": "The crystal's structure or ground state is in some doubt; see the notes after the results.", "values": {"band_gap_eV": 1.19, "gap_type": "indirect, but nearly direct", "valence_top_at": "zone-boundary point k = (0.5, 0, 0.5)", "conduction_bottom_at": "near k = (0.17, 0.13, −0.33)", "least_direct_gap_eV": 1.22, "least_direct_gap_at": "near k = (0.17, 0.14, −0.35)", "numerical_error_eV": 0.07, "quasiparticle_weight_at_valence_top": 0.7, "quasiparticle_weight_at_conduction_bottom": 0.72, "gap_between_the_same_states_in_r²SCAN_eV": 0.56, "gap_between_the_same_states_with_bare_exchange_eV": 7.0, "band_gap_with_spin_orbit_eV": 1.18, "least_direct_gap_with_spin_orbit_eV": 1.21}, "structure": {"cell": {"a": 5.039, "b": 5.611, "c": 6.912, "alpha": 76.69, "beta": 69.39, "gamma": 89.98}, "sites": [["Mg", "1a", 0, 0, 0], ["Nb", "1a", 0.1622, 0.4451, 0.622], ["Nb", "1a", 0.3569, 0.8457, 0.2815], ["Nb", "1a", 0.6344, 0.9206, 0.6842], ["Nb", "1a", 0.8945, 0.3805, 0.2152], ["O", "1a", 0.0092, 0.7988, 0.5482], ["O", "1a", 0.1009, 0.6856, 0.152], ["O", "1a", 0.1836, 0.1492, 0.1722], ["O", "1a", 0.3173, 0.1258, 0.7225], ["O", "1a", 0.4191, 0.6434, 0.7139], ["O", "1a", 0.5061, 0.4953, 0.3418], ["O", "1a", 0.6364, 0.0183, 0.3372], ["O", "1a", 0.6566, 0.893, 0.9549], ["O", "1a", 0.8968, 0.2857, 0.5336], ["O", "1a", 0.8963, 0.3755, 0.9439]], "relaxed_in": "r²SCAN", "starting_structure": "a calculated one from the Materials Project"}, "ground_state": {"method": "r²SCAN", "program": "dft", "energy_above_hull_meV_per_atom": 73, "band_gap_eV": 0.56, "magnetic_order": "none"}, "notes_on_the_results": {"notes": ["Other k-points, in another valley or along a flat band, lie so near an edge in energy that whether the gap is direct is too close to tell. Taken at face value, the valence band is about as high at a point near k = (0.28, 0.1, 0.53) as at the zone-boundary point k = (0.5, 0, 0.5), and the conduction band is 0.04 eV higher at the zone-boundary point k = (0, 0, 0.5) than at a point near k = (0.17, 0.13, −0.33).", "On 36 k-points, with the screening and the empty bands cut off at 100 eV, G₀W₀'s gap is an unconverged 1.06 eV. Extrapolating the mesh, from 16 and 36 points, changes that by +0.04 eV. Extrapolating the basis, by runs with harder PAW files and cutoffs of up to 260 eV on a coarser mesh, and by a remainder that is fitted to higher cutoffs in small cells, changes it by +0.09 eV. An edge lies between the mesh's points, where the correction is interpolated. The numerical error is about ±0.07 eV, mostly from the basis.", "Spin–orbit coupling changes r²SCAN's gap by under 0.02 eV.", "The remaining notes are on the crystal's structure and ground state.", "Learned potentials relaxed some other structures of this formula and put them higher, and DFT didn't calculate them, so one may still be lower."]}, "run_times": {"this_property": ["G₀W₀@r²SCAN quasiparticle energies with their ground state, 4 runs (15 atoms): from 12 s (4 k-points, 464 bands, 100 eV screening cutoff) to 43 s (4 k-points, 914 bands, 165 eV screening cutoff) on 4 vCPUs (AMD EPYC), summing to 1.9 min.", "G₀W₀@r²SCAN quasiparticle energies with their ground state, 2 runs (15 atoms): 32 s (4 k-points, 1,749 bands, 260 eV screening cutoff) and 40 s (36 k-points, 464 bands, 100 eV screening cutoff) on 16 vCPUs (AMD EPYC).", "r²SCAN single point with band energies, 2 runs (15 atoms, 128 k-points): 10 s (bands at 21 k-points) and 10 s (bands at 5 k-points) on 16 vCPUs (AMD EPYC).", "r²SCAN+SOC single point with band energies (15 atoms, 96 k-points, with a search for the band edges over many further k-points): 28 s on 16 vCPUs (AMD EPYC).", "Together these used 40 vCPU-minutes."]}}